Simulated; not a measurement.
{"formula": "Zr3Tc2Al", "space_group": "P4/mmm", "property": "relaxed structure and formation energy", "method": {"name": "r²SCAN", "program": "dft", "known_error": "On alloys and other crystals with few anions or none in our tests, it missed measured formation enthalpies by 0.05 eV per atom and volumes by 1.5% on average. Its competing phases and elements may have used any of our builds. Put on one zero, their energies agreed within 0.13 meV per atom in nine of ten, but about one magnetic run in fifty ended in another state."}, "notes": ["A learned potential took the relaxation's first steps, and DFT finished it. No distortion of lower symmetry was looked for, except any that an order of spins or orbitals brings, so the crystal may be unstable against one.", "The hull is built from a list of measured and predicted phases of these elements, in the same method. Most of those were relaxed by a learned potential and then loosely by DFT, which in a few left the potential's cell as it was.", "In our tests the cohesive energies of 22 transition metals missed by 0.4 eV per atom on average, and a compound carries its elements' errors in proportion.", "The density takes Tc's mass number as 98.", "The states at the Fermi level are averaged over about 0.1 eV.", "A label such as Zr1 counts that element's sites, in the structure's order.", "The formation energy is relative to ω-Zr (lower in r²SCAN than its usual form), hcp Tc and fcc Al.", "Our list of phases has no other structure of this formula, so none was compared.", "Technetium has no stable isotope, so this crystal is radioactive."], "structure": {"cell": {"a": 3.346, "c": 9.765}, "sites": [["Zr", "1a", 0, 0, 0], ["Zr", "2g", 0, 0, 0.3235], ["Tc", "2h", 0.5, 0.5, 0.1706], ["Al", "1d", 0.5, 0.5, 0.5]], "relaxed_in": "r²SCAN", "before_relaxation": {"source": "a calculated one from the Open Quantum Materials Database", "space_group": "P4/mmm", "cell": {"a": 3.358, "c": 9.774}, "sites": [["Zr", "1a", 0, 0, 0], ["Zr", "2g", 0, 0, 0.3249], ["Tc", "2h", 0.5, 0.5, 0.1708], ["Al", "1d", 0.5, 0.5, 0.5]]}}, "values": {"formation_energy_eV_per_atom": -0.499, "energy_above_hull_meV_per_atom": 0, "cohesive_energy_eV_per_atom": 6.03, "band_gap_eV": 0.0, "states_at_fermi_level_per_eV_per_atom": 0.45, "unenhanced_sommerfeld_coefficient_mJ_per_K2_per_mol_of_atoms": 1.07, "density_g_per_cm3": 7.54, "volume_Å3_per_atom": 18.22, "magnetic_order": "none", "dimensions_of_bonding": 3, "is_polar": false, "nearest_neighbours_Å": {"Zr–Tc": 2.8, "Zr–Al": 2.93}, "neighbours": {"Zr1": "8 Tc at 2.89 Å and 6 Zr (2 at 3.16 and 4 at 3.35 Å)", "Zr2": "4 Tc at 2.80 Å, 4 Al at 2.93 Å and 6 Zr (1 at 3.16, 4 at 3.35 and 1 at 3.45 Å)", "Tc": "8 Zr (4 at 2.80 and 4 at 2.89 Å), 1 Al at 3.22 Å and 5 Tc (1 at 3.33 and 4 at 3.35 Å)", "Al": "8 Zr at 2.93 Å and 2 Tc at 3.22 Å"}, "shortest_distances_of_other_pairs_Å": {"Al–Al": 3.35}, "lowest_mixture_of_other_formulas": [{"formula": "Zr2TcAl", "space_group": "P4/mmm", "share_of_atoms": 0.5, "formation_energy_eV_per_atom": -0.513, "structure_is_from": "Alexandria"}, {"formula": "Zr6Tc5Al", "space_group": "Immm", "share_of_atoms": 0.5, "formation_energy_eV_per_atom": -0.461, "structure_is_from": "Alexandria"}], "energy_above_that_mixture_meV_per_atom": -12}, "notes_on_the_results": {"notes": ["The relaxed crystal is itself among the listed phases, one from OQMD.", "No lower state came from starting with parallel or opposed spins."]}, "run_times": {"relaxation_and_ground_state": ["The learned potential PET-MAD, first guess at the structure, which DFT may not use (6 atoms): 16 s on 4 vCPUs (AMD EPYC).", "r²SCAN single point, 11 runs: from 6 s (6 atoms, 288 k-points, light settings) to 26 s (12 atoms, 144 k-points, spin-polarised, light settings) on 4 vCPUs, summing to 2.1 min.", "r²SCAN relaxation, 2 runs (6 atoms): 9 s (384 k-points, 5 steps) and 14 s (864 k-points, 4 steps) on 4 vCPUs.", "r²SCAN single point with band energies (6 atoms, 392 k-points, bands at 205 k-points): 15 s on 4 vCPUs (Intel Xeon 6975P-C).", "Together these used 12 vCPU-minutes."]}}